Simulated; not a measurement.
{"material": "GaN/In₀.₁₂₅Al₀.₈₇₅N on AlN(0001)", "family": "junctions of wurtzite nitrides and oxides", "design": {"substrate": "AlN", "face": "0001", "first": "GaN", "second": "In0.125Al0.875N"}, "junction": "GaN/In₀.₁₂₅Al₀.₈₇₅N on AlN(0001)", "substrate": "AlN", "face": "0001", "method": "VASP. Each layer is strained to the substrate's lattice and relaxed in r²SCAN+rVV10. Its band edges are HSE06's, plus the shift that spin–orbit coupling gives the valence edge in r²SCAN. A superlattice of the two, relaxed in r²SCAN, lines them up. An alloy's conduction edge is the centre of its lowest unfolded valley.", "check_against_measurements": {"summary": "Against ten measured wurtzite junctions, all with GaN or ZnO as one side, changes in the barrier for holes were worse than predicting none. That comes from ScAlN on GaN, which missed a second-hand value (Jin et al., 2020, as quoted by Lonergan et al., 2026) by 0.79 eV. Our DFT code gives the same barrier within 0.01, and the cause is unchecked. Scandium was left out of these rules after that was seen. The other nine missed by 0.07 on average, where their measured barriers average only 0.11 and none is over 0.25, so they miss the bar too. Of four barriers for electrons, two came out at about half the measured value, and one at over twice it. Larger barriers are unchecked, and the gaps weren't scored.", "properties": {"barrier for electrons": {"bar": "missed, with only four measured junctions against the six needed, which were 0.18 eV off on barriers that average 0.33", "least_change_taken_as_resolved": "0.35 eV"}, "barrier for holes": {"bar": "missed, with an error in a change of 0.25 eV, or 0.09 without one junction with scandium, where predicting no change has 0.17 and the bar is half of that", "least_change_taken_as_resolved": "0.35 eV"}}, "failed": {"barrier for holes, counting one junction with scandium, which was then left out of the family": "an error in a change of 0.25 eV, against a bar of 0.09 and 0.17 for predicting no change"}}, "limits": "The atoms are at rest and the interfaces abrupt. Each layer is taken as coherent and uniform, whether or not it could be grown so. This method's gaps are mostly too small, by up to about 0.3 eV in cubic III–V compounds, 0.5 in cubic II–VI ones and 0.9 in ZnO, so it can close a narrow gap that is really open. On this polar face the layers' polarisation gives them fields. The barriers are the steps at the interfaces, without those. An alloy's small cell can split its top valence bands without any strain, which lifts its valence edge. The small cell also mixes the valleys, so the conduction edge can lie 0.3 eV above the cell's lowest level, and is then uncertain by about 0.1. The line-up is the mean over two cuts of the alloy's cell, of which the first is shown.", "definition": "A barrier is the step in energy that a carrier meets in passing from the first layer into the second, as the mean of the superlattice's two interfaces. For electrons it is the second layer's conduction edge less the first's, and for holes the first layer's valence edge less the second's.", "barriers_eV": {"HSE06": {"electrons": 0.595, "holes": 0.542}, "HSE06 with spin–orbit coupling": {"electrons": 0.595, "holes": 0.542}}, "alignment_as_calculated": "of type I, with both carriers in the first layer", "fields_along_0001_in_the_superlattices_layers_MV_per_cm": [-2.6, 3.7], "first_layer": {"material": "GaN", "cell": "four atoms", "unstrained_a_by_Vegards_law_A": 3.182, "mean_strain_in_plane_percent": -2.51, "strain_along_growth_axis_percent": 1.23, "mean_tensile_stress_in_plane_GPa": -12.4, "mean_bond_lengths_A": {"Ga–N": 1.922}, "band_gap_eV": {"HSE06": 3.326, "HSE06 with spin–orbit coupling": 3.325}, "HSE06_valleys_above_conduction_edge_eV": {"Γ": [0.0], "U": [1.97, 1.97, 1.97], "K": [2.61], "M": [3.36, 3.36, 3.36]}, "r2SCAN_splitting_of_top_two_valence_bands_eV": 0.005, "structure_before_relaxing": {"cell_A": [[3.102, 0.0, 0.0], [-1.551, 2.686, 0.0], [0.0, 0.0, 5.261]], "symbols": ["Ga", "N", "Ga", "N"], "positions_A": [[-0.0, 1.791, 1.315], [-0.0, 1.791, 3.288], [1.551, 0.895, 3.946], [1.551, 0.895, 0.658]]}, "structure_after_relaxing": {"cell_A": [[3.102, 0.0, 0.0], [-1.551, 2.686, 0.0], [0.0, 0.0, 5.245]], "symbols": ["Ga", "N", "Ga", "N"], "positions_A": [[0.0, 1.791, 1.324], [-0.0, 1.791, 3.265], [1.551, 0.895, 3.947], [1.551, 0.895, 0.643]]}}, "second_layer": {"material": "In0.125Al0.875N", "cell": "one special quasirandom structure of 32 atoms", "unstrained_a_by_Vegards_law_A": 3.157, "mean_strain_in_plane_percent": -1.74, "strain_along_growth_axis_percent": 1.14, "mean_tensile_stress_in_plane_GPa": -8.2, "mean_bond_lengths_A": {"Al–N": 1.885, "In–N": 2.076}, "band_gap_eV": {"HSE06": 4.462, "HSE06 with spin–orbit coupling": 4.462}, "HSE06_valleys_above_conduction_edge_eV": {"Γ": [0.0], "U": [1.21, 1.26, 1.21], "K": [1.4], "M": [2.06, 2.16, 2.06]}, "r2SCAN_splitting_of_top_two_valence_bands_by_strain_and_the_cells_low_symmetry_eV": 0.077, "structure_before_relaxing": {"cell_A": [[6.204, 0.0, 0.0], [-3.102, 5.373, 0.0], [0.0, 0.0, 10.233]], "symbols": ["In", "N", "Al", "N", "Al", "N", "Al", "N", "Al", "N", "In", "N", "Al", "N", "Al", "N", "Al", "N", "Al", "N", "Al", "N", "Al", "N", "Al", "N", "Al", "N", "Al", "N", "Al", "N"], "positions_A": [[-0.0, 1.791, 1.279], [-0.0, 1.791, 3.198], [1.551, 0.895, 3.838], [1.551, 0.895, 0.64], [-0.0, 1.791, 6.396], [-0.0, 1.791, 8.315], [1.551, 0.895, 8.954], [1.551, 0.895, 5.756], [-1.551, 4.477, 1.279], [-1.551, 4.477, 3.198], [-0.0, 3.582, 3.838], [-0.0, 3.582, 0.64], [-1.551, 4.477, 6.396], [-1.551, 4.477, 8.315], [-0.0, 3.582, 8.954], [-0.0, 3.582, 5.756], [3.102, 1.791, 1.279], [3.102, 1.791, 3.198], [4.653, 0.895, 3.838], [4.653, 0.895, 0.64], [3.102, 1.791, 6.396], [3.102, 1.791, 8.315], [4.653, 0.895, 8.954], [4.653, 0.895, 5.756], [1.551, 4.477, 1.279], [1.551, 4.477, 3.198], [3.102, 3.582, 3.838], [3.102, 3.582, 0.64], [1.551, 4.477, 6.396], [1.551, 4.477, 8.315], [3.102, 3.582, 8.954], [3.102, 3.582, 5.756]]}, "structure_after_relaxing": {"cell_A": [[6.204, 0.0, 0.0], [-3.102, 5.373, 0.0], [0.0, 0.0, 10.241]], "symbols": ["In", "N", "Al", "N", "Al", "N", "Al", "N", "Al", "N", "In", "N", "Al", "N", "Al", "N", "Al", "N", "Al", "N", "Al", "N", "Al", "N", "Al", "N", "Al", "N", "Al", "N", "Al", "N"], "positions_A": [[-0.0, 1.782, 1.286], [-0.0, 1.664, 3.379], [1.564, 0.88, 3.88], [1.681, 0.839, 0.543], [0.0, 1.753, 6.446], [-0.0, 1.773, 8.353], [1.572, 0.89, 8.92], [1.561, 0.873, 5.794], [-1.556, 4.494, 1.21], [-1.668, 4.561, 3.104], [0.0, 3.639, 3.927], [0.0, 3.721, 0.556], [-1.578, 4.474, 6.457], [-1.576, 4.475, 8.335], [0.0, 3.596, 8.904], [0.0, 3.576, 6.029], [3.102, 1.781, 1.258], [3.102, 1.789, 3.208], [4.64, 0.88, 3.88], [4.523, 0.839, 0.543], [3.102, 1.793, 6.39], [3.102, 1.802, 8.282], [4.632, 0.89, 8.92], [4.643, 0.873, 5.794], [1.556, 4.494, 1.21], [1.668, 4.561, 3.104], [3.102, 3.6, 3.799], [3.102, 3.569, 0.624], [1.578, 4.474, 6.457], [1.576, 4.475, 8.335], [3.102, 3.57, 8.959], [3.102, 3.583, 5.736]]}}, "superlattice_before_relaxing": {"cell_A": [[6.204, 0.0, 0.0], [-3.102, 5.373, 0.0], [0.0, 0.0, 31.096]], "symbols": ["Ga", "N", "Ga", "N", "Ga", "N", "Ga", "N", "Ga", "N", "Ga", "N", "Ga", "N", "Ga", "N", "Ga", "N", "Ga", "N", "Ga", "N", "Ga", "N", "Ga", "N", "Ga", "N", "Ga", "N", "Ga", "N", "Ga", "N", "Ga", "N", "Ga", "N", "Ga", "N", "Ga", "N", "Ga", "N", "Ga", "N", "Ga", "N", "In", "N", "Al", "N", "Al", "N", "Al", "N", "Al", "N", "In", "N", "Al", "N", "Al", "N", "Al", "N", "Al", "N", "Al", "N", "Al", "N", "Al", "N", "Al", "N", "Al", "N", "Al", "N", "In", "N", "Al", "N", "Al", "N", "In", "N", "Al", "N", "Al", "N", "Al", "N", "Al", "N"], "positions_A": [[0.0, 1.791, 1.324], [-0.0, 1.791, 3.265], [1.551, 0.895, 3.947], [1.551, 0.895, 0.643], [0.0, 1.791, 6.569], [-0.0, 1.791, 8.51], [1.551, 0.895, 9.191], [1.551, 0.895, 5.887], [0.0, 1.791, 11.814], [-0.0, 1.791, 13.754], [1.551, 0.895, 14.436], [1.551, 0.895, 11.132], [-1.551, 4.477, 1.324], [-1.551, 4.477, 3.265], [-0.0, 3.582, 3.947], [-0.0, 3.582, 0.643], [-1.551, 4.477, 6.569], [-1.551, 4.477, 8.51], [-0.0, 3.582, 9.191], [-0.0, 3.582, 5.887], [-1.551, 4.477, 11.814], [-1.551, 4.477, 13.754], [-0.0, 3.582, 14.436], [-0.0, 3.582, 11.132], [3.102, 1.791, 1.324], [3.102, 1.791, 3.265], [4.653, 0.895, 3.947], [4.653, 0.895, 0.643], [3.102, 1.791, 6.569], [3.102, 1.791, 8.51], [4.653, 0.895, 9.191], [4.653, 0.895, 5.887], [3.102, 1.791, 11.814], [3.102, 1.791, 13.754], [4.653, 0.895, 14.436], [4.653, 0.895, 11.132], [1.551, 4.477, 1.324], [1.551, 4.477, 3.265], [3.102, 3.582, 3.947], [3.102, 3.582, 0.643], [1.551, 4.477, 6.569], [1.551, 4.477, 8.51], [3.102, 3.582, 9.191], [3.102, 3.582, 5.887], [1.551, 4.477, 11.814], [1.551, 4.477, 13.754], [3.102, 3.582, 14.436], [3.102, 3.582, 11.132], [0.0, 1.782, 17.02], [0.0, 1.664, 19.113], [1.564, 0.88, 19.614], [1.681, 0.839, 16.278], [-0.0, 1.753, 22.18], [-0.0, 1.773, 24.087], [1.572, 0.89, 24.654], [1.561, 0.873, 21.528], [-1.556, 4.494, 16.944], [-1.668, 4.561, 18.838], [-0.0, 3.639, 19.661], [-0.0, 3.721, 16.291], [-1.578, 4.474, 22.191], [-1.576, 4.475, 24.069], [0.0, 3.596, 24.638], [0.0, 3.576, 21.764], [3.102, 1.781, 16.992], [3.102, 1.789, 18.942], [4.64, 0.88, 19.614], [4.523, 0.839, 16.278], [3.102, 1.793, 22.124], [3.102, 1.802, 24.016], [4.632, 0.89, 24.654], [4.643, 0.873, 21.528], [1.556, 4.494, 16.944], [1.668, 4.561, 18.838], [3.102, 3.6, 19.533], [3.102, 3.569, 16.358], [1.578, 4.474, 22.191], [1.576, 4.475, 24.069], [3.102, 3.57, 24.693], [3.102, 3.583, 21.47], [0.0, 1.782, 27.261], [0.0, 1.664, 29.354], [1.564, 0.88, 29.855], [1.681, 0.839, 26.519], [-1.556, 4.494, 27.185], [-1.668, 4.561, 29.079], [-0.0, 3.639, 29.903], [-0.0, 3.721, 26.532], [3.102, 1.781, 27.233], [3.102, 1.789, 29.184], [4.64, 0.88, 29.855], [4.523, 0.839, 26.519], [1.556, 4.494, 27.185], [1.668, 4.561, 29.079], [3.102, 3.6, 29.774], [3.102, 3.569, 26.6]]}, "superlattice_after_relaxing": {"cell_A": [[6.204, 0.0, 0.0], [-3.102, 5.373, 0.0], [0.0, 0.0, 31.096]], "symbols": ["Ga", "N", "Ga", "N", "Ga", "N", "Ga", "N", "Ga", "N", "Ga", "N", "Ga", "N", "Ga", "N", "Ga", "N", "Ga", "N", "Ga", "N", "Ga", "N", "Ga", "N", "Ga", "N", "Ga", "N", "Ga", "N", "Ga", "N", "Ga", "N", "Ga", "N", "Ga", "N", "Ga", "N", "Ga", "N", "Ga", "N", "Ga", "N", "In", "N", "Al", "N", "Al", "N", "Al", "N", "Al", "N", "In", "N", "Al", "N", "Al", "N", "Al", "N", "Al", "N", "Al", "N", "Al", "N", "Al", "N", "Al", "N", "Al", "N", "Al", "N", "In", "N", "Al", "N", "Al", "N", "In", "N", "Al", "N", "Al", "N", "Al", "N", "Al", "N"], "positions_A": [[0.0, 1.732, 1.334], [-0.0, 1.759, 3.28], [1.555, 0.886, 3.957], [1.566, 0.864, 0.611], [-0.0, 1.785, 6.563], [-0.0, 1.79, 8.506], [1.547, 0.893, 9.184], [1.555, 0.89, 5.897], [-0.0, 1.797, 11.814], [-0.0, 1.804, 13.769], [1.571, 0.9, 14.395], [1.546, 0.9, 11.127], [-1.584, 4.47, 1.365], [-1.567, 4.468, 3.299], [-0.0, 3.563, 3.927], [0.0, 3.567, 0.864], [-1.546, 4.469, 6.564], [-1.548, 4.476, 8.507], [-0.0, 3.579, 9.184], [-0.0, 3.572, 5.879], [-1.554, 4.479, 11.792], [-1.559, 4.481, 13.73], [-0.0, 3.612, 14.416], [-0.0, 3.583, 11.127], [3.102, 1.784, 1.299], [3.102, 1.782, 3.254], [4.649, 0.886, 3.957], [4.638, 0.864, 0.611], [3.102, 1.781, 6.58], [3.102, 1.787, 8.518], [4.656, 0.893, 9.184], [4.649, 0.89, 5.897], [3.102, 1.8, 11.78], [3.102, 1.812, 13.712], [4.632, 0.9, 14.395], [4.658, 0.9, 11.127], [1.584, 4.47, 1.365], [1.567, 4.468, 3.299], [3.102, 3.561, 3.973], [3.102, 3.573, 0.564], [1.546, 4.469, 6.564], [1.548, 4.476, 8.507], [3.102, 3.583, 9.174], [3.102, 3.57, 5.909], [1.554, 4.479, 11.792], [1.559, 4.481, 13.73], [3.102, 3.586, 14.427], [3.102, 3.589, 11.111], [-0.0, 1.789, 17.053], [0.0, 1.675, 19.136], [1.564, 0.891, 19.634], [1.68, 0.845, 16.318], [0.0, 1.758, 22.187], [0.0, 1.777, 24.081], [1.573, 0.894, 24.649], [1.562, 0.879, 21.535], [-1.56, 4.506, 16.984], [-1.672, 4.572, 18.863], [-0.0, 3.652, 19.679], [-0.0, 3.736, 16.355], [-1.578, 4.48, 22.198], [-1.577, 4.479, 24.063], [0.0, 3.601, 24.632], [0.0, 3.582, 21.77], [3.102, 1.792, 17.018], [3.102, 1.798, 18.957], [4.64, 0.891, 19.634], [4.524, 0.845, 16.318], [3.102, 1.798, 22.132], [3.102, 1.807, 24.011], [4.631, 0.894, 24.649], [4.642, 0.879, 21.535], [1.56, 4.506, 16.984], [1.672, 4.572, 18.863], [3.102, 3.608, 19.558], [3.102, 3.584, 16.397], [1.578, 4.48, 22.198], [1.577, 4.479, 24.063], [3.102, 3.574, 24.688], [3.102, 3.588, 21.478], [0.0, 1.786, 27.238], [0.0, 1.664, 29.319], [1.566, 0.878, 29.813], [1.681, 0.841, 26.501], [-1.555, 4.496, 27.167], [-1.667, 4.557, 29.049], [0.0, 3.638, 29.878], [0.0, 3.725, 26.512], [3.102, 1.783, 27.213], [3.102, 1.788, 29.146], [4.639, 0.878, 29.813], [4.523, 0.841, 26.501], [1.555, 4.496, 27.167], [1.668, 4.557, 29.049], [3.102, 3.597, 29.738], [3.102, 3.571, 26.58]]}, "run_times": ["r²SCAN+rVV10 relaxation of a strained layer in VASP, 2 runs (4 to 32 atoms): 96 to 1,829 s each on 16 vCPUs (AMD EPYC).", "r²SCAN and HSE06 levels of a strained layer in VASP, 2 runs (4 to 32 atoms): 417 to 829 s each on 16 vCPUs (AMD EPYC).", "r²SCAN levels of a strained layer, without and with spin–orbit coupling, in VASP, 2 runs (4 to 32 atoms): 74 to 516 s each on 16 vCPUs (AMD EPYC).", "r²SCAN relaxation of the superlattice in VASP, 2 runs (96 atoms): 1,045 to 4,645 s each on 60 vCPUs (AMD EPYC, Intel Xeon)."]}